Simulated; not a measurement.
{"formula": "Sr3ScRhO6", "space_group": "R-3c", "property": "orbital make-up of the electronic states", "method": {"name": "r²SCAN, with Löwdin's projections of the states", "program": "our DFT code", "known_error": "In our tests on 61 crystals, our DFT code and VASP agreed within 0.05 eV on a centre and 1 point on a share nine times in ten, but another choice of orbitals often changes a share by 10 to 60% of itself, and typically moves a centre by 0.1 eV, or by 0.3 for an early metal's d and 0.7 for a metal's p."}, "notes": ["Our DFT code projects the states on free atoms' orbitals, made orthogonal by Löwdin's method, and our own script averages over energy, so counts and shares are approximate.", "A shell's centre is the mean energy of the middle 80% of its filled states, over all its element's atoms, and its marks are the means around their 10% and 90% points. Its count includes its share of the bonds, so a formally empty shell has one too.", "What a shell has below the lowest energy that is counted, as in the 2s bands of N, O and F, is left out, so its count can be short.", "Energies are from the valence-band top, and states are counted down to −12 eV. A shell may have gaps between its marks, so its centre is a mean and needn't be a level. Weight in a distant band can pull a mark far out, and the centre too.", "The shares of the highest filled and the lowest empty state are means over any states that are degenerate with them. Those within 0.3 eV can differ, since a flatter band nearby can outweigh that state.", "The rest of the states lies in shells that aren't named, such as most elements' outer s, or in no orbital, as between the atoms. Most metals' empty p shells aren't projected on, so their neighbours' counts and shares take in part of that weight.", "The empty d shell of Sr is projected on for the shares, and not for the counts.", "The d shells of Sr and Sc are wide enough to take in part of the neighbours' states, so their weight in the filled states can be too high.", "The remaining notes are on the crystal's structure and ground state.", "In our tests on compounds of Rh, Ir, Pd, Pt or Au with oxygen or a halogen, the gap in r²SCAN was typically 30 to 50% narrower than HSE06's, which may itself be too wide."], "structure": {"cell": {"a": 9.681, "c": 11.036}, "sites": [["Sr", "18e", 0.3695, 0, 0.25], ["Sc", "6a", 0, 0, 0.25], ["Rh", "6b", 0, 0, 0], ["O", "36f", 0.0206, 0.1733, 0.381]], "relaxed_in": "r²SCAN", "starting_structure": "a calculated one from the Materials Project"}, "values": {"filled_shells": {"Sc 3d": {"electrons_per_atom": 1.3, "centre_eV": -3.4, "lower_mark_eV": -5.0, "upper_mark_eV": -1.4}, "Rh 4d": {"electrons_per_atom": 7.3, "centre_eV": -2.47, "lower_mark_eV": -5.1, "upper_mark_eV": -0.2}, "O 2p": {"electrons_per_atom": 5.1, "centre_eV": -3.12, "lower_mark_eV": -4.9, "upper_mark_eV": -1.5}}, "shares_within_0.3_eV_of_the_valence_band_top_percent": {"Rh 4d": 59, "O 2p": 35, "Sr 4d": 2, "Sc 3d": 2, "the rest": 2}, "shares_within_0.3_eV_of_the_conduction_band_bottom_percent": {"Rh 4d": 52, "O 2p": 32, "Sr 4d": 6, "Sc 3d": 2, "the rest": 8}, "shares_of_the_highest_filled_state_percent": {"Rh 4d": 52, "O 2p": 45, "Sr 4d": 1, "the rest": 1}, "shares_of_the_lowest_empty_state_percent": {"Rh 4d": 51, "O 2p": 27, "Sr 4d": 9, "Sc 3d": 5, "the rest": 9}}, "ground_state": {"method": "r²SCAN", "program": "our DFT code", "energy_above_hull_meV_per_atom": 0, "magnetic_order": "none"}, "run_times": {"this_property": ["Our DFT code, r²SCAN single point with density of states, 2 runs (22 atoms, 4×4×4 k-mesh, 9×9×9 k-mesh for the density of states): 23 to 32 s each on 16 vCPUs (AMD EPYC).", "Of these, the runs added for the analysis of the shells used 8.5 vCPU-minutes.", "Of these, the runs added for the analysis of the band edges used 6.1 vCPU-minutes."]}}